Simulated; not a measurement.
{"material": "Im-3m Cr(111) on Fm-3m Pt(111)", "family": "joints between two conductors", "design": {"substrate": "Pt", "film": "Cr", "fit": 1}, "method": "One abrupt interface between two stoichiometric slabs in vacuum, at 0 K, with the film strained to the substrate. Indices are on the axes of each space group's standard setting. Each crystal was relaxed beforehand in r²SCAN+rVV10 in VASP. The learned potential PET-MAD ranked its faces and endings, and with D3 chose the arrangement, and but for magnetic metals and some other magnets set the film's thinning and inner displacements and each slab's far face, which DFT holds as they are. r²SCAN+rVV10 in our DFT code (PAW, 480 eV, dipole correction) relaxed up to 6 Å on each side of the interface, and the same atoms of each slab alone, for up to three pairs of endings. The values are those of the pair with the highest work of separation less the cost of its two cuts, which is the potential's less what the bare slabs gain in DFT.", "check_against_measurements": {"summary": "The works were compared with published values for 30 pairs. The 6 pairs of solid elements, whose values rest on estimated surface energies, were 0.27 J/m² off (root mean square), but the 24 of a metal on a carbide, nitride or boride, mostly measured as liquid drops and then raised by 28% (the median by which the solid metals' calculated surface energies exceed their liquids' measured surface tensions), were 1.3 J/m² too high on average, and their differences hardly beat predicting none (1.15 against 1.26 J/m²). The work functions of 41 faces, nearly all of elements, were 0.31 eV off, and 0.11 eV too low on average. Works between other compounds, and the distance, are unchecked. About a fifth of the library was added after this comparison: most of its magnets, ordered alloys and semimetals, every crystal of over 24 atoms, and those with Pr, Nd or a noble gas.", "properties": {"work of separation": {"bar": "missed, with an error in a change of 1.18 J/m², against a bar of 0.45 and 1.44 for predicting no change", "least_change_taken_as_resolved": "1.45 J/m²"}, "contact potential": {"bar": "missed, with an error in a change of 0.41 eV, against a bar of 0.30 and 0.82 for predicting no change", "least_change_taken_as_resolved": "0.45 eV"}}}, "warnings": ["r²SCAN makes chromium's moments several times too large, and its real order is a spin-density wave, so these values needn't be real chromium's.", "Chromium's calculated lattice constant is 2.3% over the measured one, so the strains aren't real chromium's.", "Nothing tests how far the two crystals would react in time, or whether this interface could be grown. Other faces, endings or oxygen contents can give very different values."], "caution": "Some of these results are doubtful; see the notes after them.", "substrate": {"formula": "Pt", "space_group": "Fm-3m", "lattice_lengths_A": [3.935, 3.935, 3.935], "face": "(111)", "cells_in_the_ending": 1, "outer_planes_before_relaxing": "Pt, Pt at 2.3 Å", "bare_work_function_eV": 5.85}, "film": {"formula": "Cr", "space_group": "Im-3m", "lattice_lengths_A": [2.951, 2.951, 2.951], "face": "(111)", "cells_in_the_ending": 1, "outer_planes_before_relaxing": "Cr, Cr at 0.9 Å, Cr at 1.7 Å, Cr at 2.6 Å", "space_group_note": "The group is that without the spins. The cell was relaxed in a magnetic order of lower symmetry.", "note": "The lattice lengths are the unstrained crystal's, and the bare levels the strained film's.", "bare_work_function_eV": 3.77}, "fit": "4 cells of Cr(111) on 9 of Pt(111), with [1-10] along [10-1], in 60.4 Å² and 110 atoms; the film is strained by +0.0% and +0.0% in the plane and +0.0% along its normal", "values": {"work_of_separation_J_per_m2": 4.88, "shortest_distance_across_A": 2.48, "contact_potential_eV": -2.09}, "standard_errors": {}, "definitions": {"work_of_separation_J_per_m2": "The energy to part the interface into two relaxed slabs, with the film still strained.", "shortest_distance_across_A": "The shortest distance between an atom of the substrate and one of the film.", "contact_potential_eV": "The film's work function less the substrate's, on the bare faces that join."}, "search": ["the learned potential PET-MAD, with D3's dispersion, relaxed 32 placings, and has a work of separation of 6.39 J/m² for this one", "Cr ends, before relaxing and in one cell of its face, in Cr, Cr at 0.9 Å, Cr at 1.7 Å, Cr at 2.6 Å", "the potential has no spin, and was given V in place of Cr", "in the search, magnetic Cr kept its bulk's structure throughout"], "other_endings": [], "bonding": "shortest distance across 2.48 Å (Cr–Pt, the film's atom first); contacts within 1.17 times their covalent radii and 0.7 Å of both atoms' shortest: Cr–Pt 54.7 per nm² at 2.48–2.88 Å", "magnetism": ["bulk Cr is antiferromagnetic, with 2.7 µB on Cr, which came lowest from 3 collinear starts in VASP's r²SCAN before it was relaxed, by 293 meV for each magnetic atom; longer and non-collinear orders weren't tried, and the real crystal's may differ", "in our DFT code's spheres, which differ from VASP's, its magnetic atoms nearest the interface have 2.4 to 3.0 µB on Cr, against 3.0 to 3.2 µB on Cr at the bare face; inside the slab they have 2.5 µB on Cr", "Cr's cells are counted as magnetic ones, and its slab's moments needn't cancel", "with spins started as in the bulk, the joined cell has 11.7 µB, and its parts −2.5"], "moments_of_the_structures_atoms_bohr_magnetons": [0.25, 0.38, 0.35, 0.2, 0.06, 0.05, 0.23, 0.34, 0.36, 0.21, 0.07, 0.15, 0.23, 0.38, 0.31, 0.22, 0.05, 0.16, 0.23, 0.38, 0.31, 0.22, 0.05, 0.05, 0.23, 0.36, 0.3, 0.21, 0.14, 0.05, 0.23, 0.35, 0.31, 0.21, 0.14, -0.0, 0.23, 0.34, 0.36, 0.21, 0.07, -0.0, 0.24, 0.35, 0.3, 0.16, 0.08, 0.16, 0.23, 0.36, 0.3, 0.21, 0.14, 0.03, -3.3, 3.01, -2.58, 2.6, -2.46, 2.49, -2.46, 2.48, -2.4, 2.47, -2.34, 2.48, -2.35, 2.53, -3.3, 3.01, -2.58, 2.6, -2.48, 2.5, -2.48, 2.49, -2.41, 2.57, -2.36, 2.5, -2.97, 2.62, -3.3, 3.01, -2.58, 2.6, -2.48, 2.5, -2.46, 2.49, -2.41, 2.48, -2.36, 2.5, -2.38, 2.62, -3.3, 3.01, -2.58, 2.6, -2.48, 2.51, -2.46, 2.49, -2.37, 2.47, -2.36, 2.63, -2.35, 2.65], "structure": {"cell_A": [[8.348, 0.0, 0.0], [-4.174, 7.23, 0.0], [0.0, 0.0, 38.4]], "symbols": "Pt Pt Pt Pt Pt Pt Pt Pt Pt Pt Pt Pt Pt Pt Pt Pt Pt Pt Pt Pt Pt Pt Pt Pt Pt Pt Pt Pt Pt Pt Pt Pt Pt Pt Pt Pt Pt Pt Pt Pt Pt Pt Pt Pt Pt Pt Pt Pt Pt Pt Pt Pt Pt Pt Cr Cr Cr Cr Cr Cr Cr Cr Cr Cr Cr Cr Cr Cr Cr Cr Cr Cr Cr Cr Cr Cr Cr Cr Cr Cr Cr Cr Cr Cr Cr Cr Cr Cr Cr Cr Cr Cr Cr Cr Cr Cr Cr Cr Cr Cr Cr Cr Cr Cr Cr Cr Cr Cr Cr Cr", "substrate_atoms": 54, "positions_from_the_learned_potential_A": [[1.39, 0.81, 7.0], [0.0, 1.61, 9.29], [-1.39, 7.23, 11.54], [1.4, 0.81, 13.78], [-0.1, 1.67, 15.97], [0.03, 0.01, 18.04], [0.0, 3.22, 7.0], [-1.39, 4.02, 9.29], [1.39, 2.41, 11.54], [-0.02, 3.23, 13.78], [-1.4, 4.01, 16.39], [-0.76, 2.06, 19.56], [-1.39, 5.63, 7.0], [-2.78, 6.43, 9.29], [-0.0, 4.82, 11.54], [-1.39, 5.6, 13.78], [-2.77, 6.31, 15.97], [-2.76, 5.53, 19.57], [4.18, 0.81, 7.0], [2.78, 1.61, 9.29], [1.39, 7.23, 11.54], [4.2, 0.82, 13.78], [2.9, 1.67, 15.97], [2.78, 0.01, 18.04], [2.78, 3.22, 7.0], [1.39, 4.02, 9.29], [4.17, 2.41, 11.54], [2.81, 3.23, 13.78], [1.4, 4.07, 16.04], [1.41, 2.4, 18.04], [1.39, 5.63, 7.0], [0.0, 6.43, 9.29], [2.78, 4.82, 11.54], [1.4, 5.63, 13.8], [0.05, 6.41, 16.04], [-0.03, 4.8, 18.69], [6.96, 0.81, 7.0], [5.57, 1.61, 9.29], [8.35, -0.0, 11.54], [6.94, 0.82, 13.78], [5.57, 1.64, 16.38], [5.58, 0.06, 18.69], [5.57, 3.22, 7.0], [4.18, 4.02, 9.29], [6.96, 2.41, 11.54], [5.57, 3.22, 14.03], [4.2, 4.01, 16.38], [3.58, 2.06, 19.56], [4.18, 5.63, 7.0], [2.78, 6.43, 9.29], [5.57, 4.82, 11.54], [4.18, 5.6, 13.78], [2.75, 6.4, 16.05], [2.85, 4.8, 18.7], [5.59, 0.81, 31.4], [5.59, 3.22, 30.55], [-0.68, 2.01, 29.7], [5.59, 0.81, 28.85], [5.59, 3.22, 28.0], [-0.68, 2.01, 27.15], [5.59, 0.81, 26.29], [5.59, 3.22, 25.44], [-0.68, 2.01, 24.59], [5.59, 0.81, 23.74], [5.59, 3.22, 22.89], [-0.68, 2.01, 22.04], [5.59, 0.81, 21.18], [5.59, 3.22, 20.33], [1.41, 0.81, 31.4], [1.41, 3.22, 30.55], [3.5, 2.01, 29.7], [1.41, 0.81, 28.85], [1.41, 3.22, 28.0], [3.5, 2.01, 27.15], [1.41, 0.81, 26.29], [1.41, 3.22, 25.44], [3.5, 2.01, 24.59], [1.41, 0.81, 23.74], [1.41, 3.22, 22.89], [3.5, 2.01, 22.04], [1.41, 0.81, 21.18], [1.41, 3.22, 20.33], [3.5, 4.42, 31.4], [3.5, 6.83, 30.55], [-2.76, 5.63, 29.7], [3.5, 4.42, 28.85], [3.5, 6.83, 28.0], [-2.76, 5.63, 27.15], [3.5, 4.42, 26.29], [3.5, 6.83, 25.44], [-2.76, 5.63, 24.59], [3.5, 4.42, 23.74], [3.5, 6.83, 22.89], [-2.76, 5.63, 22.04], [3.5, 4.42, 21.18], [3.5, 6.83, 20.33], [-0.68, 4.42, 31.4], [-0.68, 6.83, 30.55], [1.41, 5.63, 29.7], [-0.68, 4.42, 28.85], [-0.68, 6.83, 28.0], [1.41, 5.63, 27.15], [-0.68, 4.42, 26.29], [-0.68, 6.83, 25.44], [1.41, 5.63, 24.59], [-0.68, 4.42, 23.74], [-0.68, 6.83, 22.89], [1.41, 5.63, 22.04], [-0.68, 4.42, 21.18], [-0.68, 6.83, 20.33]], "relaxed_positions_A": [[1.39, 0.81, 7.0], [0.0, 1.61, 9.29], [-1.39, 7.23, 11.54], [1.39, 0.81, 13.77], [-0.06, 1.65, 15.97], [0.03, 0.01, 18.08], [0.0, 3.22, 7.0], [-1.39, 4.02, 9.29], [1.39, 2.41, 11.54], [-0.01, 3.23, 13.78], [-1.39, 3.99, 16.27], [-0.77, 2.06, 19.59], [-1.39, 5.63, 7.0], [-2.78, 6.43, 9.29], [0.0, 4.82, 11.54], [-1.38, 5.61, 13.79], [-2.75, 6.33, 15.99], [-2.77, 5.51, 19.56], [4.18, 0.81, 7.0], [2.78, 1.61, 9.29], [1.39, 7.23, 11.54], [4.2, 0.81, 13.79], [2.89, 1.64, 15.99], [2.79, 0.01, 18.08], [2.78, 3.22, 7.0], [1.39, 4.02, 9.29], [4.17, 2.41, 11.54], [2.8, 3.22, 13.8], [1.41, 4.05, 16.06], [1.41, 2.39, 18.08], [1.39, 5.63, 7.0], [0.0, 6.43, 9.29], [2.78, 4.82, 11.54], [1.4, 5.62, 13.8], [0.07, 6.4, 16.08], [-0.2, 4.7, 18.6], [6.96, 0.81, 7.0], [5.57, 1.61, 9.29], [8.35, 0.0, 11.54], [6.94, 0.81, 13.78], [5.59, 1.63, 16.27], [5.58, 0.25, 18.6], [5.57, 3.22, 7.0], [4.18, 4.02, 9.29], [6.96, 2.41, 11.54], [5.57, 3.22, 13.91], [4.24, 3.99, 16.27], [3.59, 2.07, 19.56], [4.18, 5.63, 7.0], [2.78, 6.43, 9.29], [5.57, 4.82, 11.54], [4.18, 5.61, 13.8], [2.77, 6.4, 16.06], [2.88, 4.77, 18.55], [5.58, 0.81, 31.4], [5.58, 3.22, 30.55], [-0.68, 2.02, 29.7], [5.58, 0.81, 28.85], [5.58, 3.22, 28.0], [-0.68, 2.02, 27.14], [5.58, 0.81, 26.29], [5.58, 3.22, 25.46], [-0.68, 2.01, 24.6], [5.58, 0.81, 23.75], [5.58, 3.22, 22.92], [-0.67, 2.01, 22.1], [5.58, 0.85, 21.19], [5.58, 3.22, 20.51], [1.4, 0.81, 31.4], [1.4, 3.22, 30.55], [3.49, 2.02, 29.7], [1.4, 0.81, 28.85], [1.4, 3.22, 28.0], [3.49, 2.02, 27.14], [1.4, 0.81, 26.29], [1.41, 3.22, 25.44], [3.49, 2.01, 24.6], [1.41, 0.81, 23.72], [1.41, 3.21, 22.86], [3.48, 2.0, 22.09], [1.41, 0.81, 20.95], [1.4, 3.48, 20.34], [3.49, 4.43, 31.4], [3.49, 6.84, 30.55], [-2.77, 5.63, 29.7], [3.49, 4.43, 28.85], [3.49, 6.84, 28.0], [-2.77, 5.63, 27.14], [3.49, 4.43, 26.29], [3.49, 6.83, 25.44], [-2.77, 5.63, 24.6], [3.5, 4.42, 23.75], [3.5, 6.84, 22.86], [-2.77, 5.65, 22.09], [3.52, 4.41, 21.16], [3.26, 6.71, 20.34], [-0.68, 4.43, 31.4], [-0.68, 6.84, 30.55], [1.4, 5.63, 29.7], [-0.68, 4.43, 28.85], [-0.68, 6.84, 28.0], [1.4, 5.63, 27.14], [-0.68, 4.43, 26.29], [-0.68, 6.84, 25.44], [1.41, 5.63, 24.59], [-0.68, 4.42, 23.75], [-0.69, 6.84, 22.86], [1.41, 5.63, 22.11], [-0.71, 4.4, 21.19], [-0.45, 6.7, 20.35]], "largest_force_eV_per_A": 0.144}, "notes_on_the_results": {"warnings": ["The joined cell has rearranged, moving an atom of Pt in Pt by 1.4 Å, and another search could end elsewhere.", "The crystals have begun to react or mix, and the values include that. These atoms have lost at least half of their shortest bonds to their own crystal, and are bonded to the other: 3 Pt of Pt (from Pt to Cr)."]}, "run_times": ["structure search with the learned potential PET-MAD and D3 (110 atoms): 166 s on 16 vCPUs (AMD EPYC).", "r²SCAN+rVV10 relaxation of a slab in our DFT code, 3 runs (54 to 110 atoms): 41 to 2,342 s each on 16 vCPUs (AMD EPYC).", "r²SCAN+rVV10 single point of a slab in our DFT code, 2 runs (56 to 110 atoms): 68 to 1,434 s each on 60 vCPUs (AMD EPYC).", "r²SCAN+rVV10 single point of a slab in our DFT code (54 atoms): 173 s on 16 vCPUs (AMD EPYC)."]}